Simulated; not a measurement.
{"reaction": "[Zn(H₂O)₆]²⁺ + C₆H₅O⁻ ⇌ [Zn(C₆H₅O)(H₂O)₅]⁺ + H₂O", "what": "Binding of C₆H₅O⁻, to give Zn(II) with 1 × phenolate, at a net charge of +1", "ligand": {"name": "phenolate", "as_a_neutral_molecule": "C₆H₆O", "SMILES_without_its_movable_protons,_and_with_its_donors_numbered": "[O-:1]c1ccccc1"}, "about": "An equilibrium in water at 25 °C and infinite dilution, of the sort that decides what wet etches, cleans and polishes dissolve and keep in solution. A complex here has one central atom, and is given in its lowest form found, with whatever number of bound waters that has. Ions and ligands are crossed to fill series, so many of these species would really precipitate, polymerise or react further, or form too slowly to be seen, and none of that is considered.", "series": ["Binding of C₆H₅O⁻, to give M(II) with 1 × phenolate, at a net charge of +1", "Binding of L, with a charge of −1, to give Zn(II) with 1 × L, at a net charge of +1", "Binding of C₆H₅O⁻, to give Zn(II) with n × phenolate, at a net charge of +2 − n"], "method": {"solvent": "There are two models of the water, both inside a continuum. The fuller one gives each solute 12 explicit outer waters, beyond any that are bound to its centre. The other has no outer waters. The continuum has no hydrogen bonds, and hydrates small or highly charged ions too weakly, so without outer waters a reaction that neutralises charge is often too favourable by many powers of ten.", "structures": "The learned potential OrbMol-v2, with a cheap continuum and corrections from DFT, searched the number of bound waters, the donors, the protons' places, the shape and the conformation. The lowest forms were then relaxed in B3LYP-D4 by PySCF, in C-PCM water with SMD's radii, with def2-SVP on H to F, def2-TZVP on heavier atoms (less the main groups' f functions), and diffuse functions on N, chalcogens and halogens. They were ranked by their free energy in ωB97M-V, the main method, less 8 kJ/mol for each bound water, which is our estimate of its gain from outer waters. The lowest was given outer waters, as were any close second and any likely form with one or two more bound waters, which may last only among outer ones. The lowest of those was then taken, by that method and the potential's vibrations, or by DFT's own where those were in doubt. It's used in every method. The model with no outer waters uses the form from which that cluster was begun, which needn't be its own lowest. Except under its clusters, a species is described below as it is with no outer waters.", "outer_waters": "The learned potential searched about 250 arrangements of the outer waters on that form, and B3LYP-D4 relaxed the whole of the likeliest cluster in which the solute keeps its protons and ligands. Its vibrations are from one-sided differences of DFT's forces, less the potential's estimate of their anharmonic error. A solute X has the chemical potential of X(H₂O)₁₂, less that of (H₂O)₁₂ at a twelfth of the liquid's concentration. One minimum so stands for the liquid's many arrangements. Bound waters may come off as it relaxes, which leaves more than 12 outer ones, and those further ones are subtracted at water's own chemical potential. The solute's conformation isn't searched again among the waters, so it may keep an inner hydrogen bond that they would really open. A free ligand, or an ion with only water's ligands, usually has the mean of two or three independent searches. Any CCSD(T) value with outer waters is ωB97M-V's, plus what CCSD(T) changes in the reaction without them, in which each proton is for this counted as H₃O⁺ less H₂O. There is none if a species has another form among the waters.", "free_energies": "All methods share the terms for nuclear motion: a rigid rotor with B3LYP-D4's unscaled harmonic vibrations, from differences of its forces, with Grimme's free-rotor entropy for modes under about 100 cm⁻¹. Small imaginary wavenumbers, which waters' nearly free turns often give, count as real. The terms include the spin's multiplicity and the symmetry number, which for a complex and its clusters is that of its donors on the nearest ideal polyhedron, halved if it's chiral and its ligand isn't. A linear complex has the whole molecule's, if that is larger. Other forms, conformers and orbital degeneracy aren't counted. Solutes are at 1 mol/L, and water is the pure liquid.", "energies": "Final energies are single points by PySCF, in the def2-TZVPD basis with density fitting, in SMD's continuum of water at 25 °C, with SMD18's radii for Br and I and at least 2 Å for each metal. Elements past Kr have def2's scalar-relativistic core potentials, and there is no other relativity, no spin–orbit coupling and no counterpoise correction. The second continuum is C-PCM, with 1.2 times the van der Waals radii (1.32 Å for H, and at least 2.4 Å for metals) and no surface tensions. The values in a vacuum are on the same structures. There most ions with two or more negative charges don't bind their last electrons, which only the basis holds in. CCSD(T) is a composite estimate of its basis limit in a vacuum, with ωB97M-V's solvation energy added: Hartree–Fock in quadruple zeta, MP2's correlation extrapolated from triple and quadruple zeta (both by PySCF), and Psi4's DLPNO-CCSD(T) less its local MP2 in triple zeta, with its normal cut-offs, but for a tight one on pairs and looser ones on triples. The bases are jun-cc-pV(n+d)Z for H, B to F and Al to Cl, cc-pwCVnZ for the d block, and aug-cc-pwCVnZ less its highest diffuse shell for the heavier p block, with core potentials from Cu on. The d block's outer cores and the heavier p block's d shells are correlated, and other cores are frozen. On 14 small reactions of ours, the local approximation was 0.014 eV (0.6% of their mean size) from canonical CCSD(T) on average, and at most 0.04 eV (3%), and bound every complex a little too weakly.", "water": "With outer waters, a water molecule's chemical potential is the step from (H₂O)₁₂ to (H₂O)₁₃, by the means of about 16 searches of each. Without them, it's that of one molecule in the continuum, at 55.34 mol/L.", "properties": "Charges, spins and Wiberg's bond orders are of ωB97M-V's orbitals in SMD, in intrinsic atomic orbitals that are built on the free atoms' Hartree–Fock orbitals. The frontier levels are that calculation's too, where the lowest empty one is often a diffuse state, and the dipole is about the centre of mass.", "tests": "Of 464 species that were searched again with twice the starts, 13 came out over 14 kJ/mol lower with outer waters, which is 2.5 powers of ten in a constant, and 13 as much higher. The largest fall was 25 kJ/mol. Of 925 searches of outer waters on ions that had several, 1 ended over 25 kJ/mol above their middle one, or the lower of two. Such a stray is left out, but wouldn't be noticed in a complex with a ligand, which nearly always has only one. In 189 reactions with no outer waters, ωB97M-V/def2-QZVPPD was 2.9 kJ/mol from the main method on average (4.2% of their free energies' mean size). In 189 reactions with no outer waters, ωB97M-V by Psi4 was 0.9 kJ/mol from the main method on average (1.3% of their free energies' mean size).", "runs": "The runs below include those on rival forms, whose warnings needn't apply to the forms that are used."}, "results": [{"model": "with 12 outer waters", "equation": "[Zn(H₂O)₆]²⁺ + C₆H₅O⁻ ⇌ [Zn(C₆H₅O)(H₂O)₅]⁺ + H₂O", "known_error": "Against 553 binding constants that were measured, or follow from measured constants, ωB97M-V's values with 12 outer waters were 2.5 powers of ten off on average (50% of their mean size), with a mean error of +1.8. The other methods' average misses were: PBE0-D3(BJ) 3.3, r²SCAN-D4 2.9, CCSD(T) 2.5 (on 131). Between like-charged cases that differ only in the ion or the ligand, the 2741 changes were off by 67% of their measured mean size, and 92% of the 1754 of a power of ten or more had the right sign. Within one oxidation state, the 2708 changes were off by 67% of their measured mean size, and 92% of the 1736 of a power of ten or more had the right sign. The check of ωB97M-V, whose marks were 2 powers of ten, 50% and 85%, was missed. For the 270 with a ligand that we class, like this one, as binding by one donor, the mean error was +0.3, with a standard deviation of 1.9. For the 137 with this case's charges, the mean error was +1.3, with a standard deviation of 2.0. For the 45 with this ion, the mean error was +2.7, with a standard deviation of 2.1. Too few have this ligand to give an error for those.", "scatter": "Independent searches of one solute's outer waters scatter by about 6 kJ/mol, which here is a standard deviation of about 1.3 in the value.", "log₁₀ K of binding": {"ωB97M-V": 3.5, "PBE0-D3(BJ)": 3.5, "r²SCAN-D4": 2.5, "CCSD(T)": 3.7}, "agreement": "The 4 methods agree in sign, and span 1.2, or 34% of ωB97M-V's value. They share the structures and the model of the water, whose errors aren't in that spread."}, {"model": "with no outer waters", "equation": "[Zn(H₂O)₆]²⁺ + C₆H₅O⁻ ⇌ [Zn(C₆H₅O)(H₂O)₅]⁺ + H₂O", "known_error": "Against 553 binding constants that were measured, or follow from measured constants, ωB97M-V's values with no outer waters were 9.3 powers of ten off on average (185% of their mean size), with a mean error of +9.3. The other methods' average misses were: PBE0-D3(BJ) 10.0, r²SCAN-D4 10.1, LC-ωPBE-D3(BJ) 10.4, CCSD(T) 9.1 (on 188). Between like-charged cases that differ only in the ion or the ligand, the 2741 changes were off by 121% of their measured mean size, and 93% of the 1754 of a power of ten or more had the right sign. Within one oxidation state, the 2708 changes were off by 120% of their measured mean size, and 93% of the 1736 of a power of ten or more had the right sign. The check of ωB97M-V, whose marks were 2 powers of ten, 50% and 85%, was missed. For the 270 with a ligand that we class, like this one, as binding by one donor, the mean error was +6.9, with a standard deviation of 5.1. For the 137 with this case's charges, the mean error was +7.7, with a standard deviation of 4.2. For the 45 with this ion, the mean error was +8.0, with a standard deviation of 5.3. Too few have this ligand to give an error for those.", "log₁₀ K of binding": {"ωB97M-V": 8.2, "PBE0-D3(BJ)": 8.0, "r²SCAN-D4": 7.8, "LC-ωPBE-D3(BJ)": 8.4, "CCSD(T)": 8.4}, "agreement": "The 5 methods agree in sign, and span 0.6, or 7% of ωB97M-V's value. They share the structures and the model of the water, whose errors aren't in that spread.", "in_another_continuum": {"ωB97M-V in C-PCM": 11.6}}], "free_energy's_parts_kJ_per_mol": {"ωB97M-V energy in a vacuum": -872.5, "ωB97M-V SMD solvation": 807.8, "B3LYP-D4 nuclear motion, with spin and symmetry": 17.7, "total with no outer waters": -47.1, "ωB97M-V change to the model with outer waters": 26.8, "total with 12 outer waters": -20.2}, "species": [{"species": "[Zn(H₂O)₆]²⁺", "spin": "singlet", "coordination_number": 6, "shape": "octahedral", "bonds_to_the_centre": [{"donor": "H₂O", "B3LYP-D4_lengths_Å": [2.12, 2.12, 2.121, 2.125, 2.128, 2.128], "ωB97M-V_bond_orders": [0.11, 0.11, 0.11, 0.11, 0.11, 0.11]}], "ωB97M-V_charges_e": {"Zn": 1.58, "H₂O, on average": 0.07}, "most_positive_proton": {"on": "O", "ωB97M-V_charge_e": 0.436, "B3LYP-D4_bond_length_Å": 0.971}, "ωB97M-V_levels_eV": {"highest filled": -12.048, "lowest empty": 0.319}, "ωB97M-V_dipole_D": 6.14, "ωB97M-V_SMD_solvation_energy_kJ_per_mol": -912.2, "CCSD_T1_diagnostic": 0.0096, "B3LYP-D4_zero_point_energy_kJ_per_mol": 382.4, "B3LYP-D4_symmetric_stretch_of_the_bonds_to_the_centre_cm⁻¹": 347, "symmetry_number": 24, "searched": {"relaxations by the learned potential": 264, "constitutions ranked by DFT": 9, "forms that DFT began to relax": 6}, "other_forms": [{"form": "[Zn(H₂O)₅]²⁺", "spin": "singlet", "shape": "trigonal bipyramidal", "donors": {"H₂O": 5}, "free_energy_above_it_with_no_outer_waters_kJ_per_mol": {"ωB97M-V": 15.4, "PBE0-D3(BJ)": 12.4, "r²SCAN-D4": 18.5, "LC-ωPBE-D3(BJ)": 10.0}}], "its_clusters_with_outer_waters": [{"hydrogen_bonds_given_to_the_outer_waters": 12, "hydrogen_bonds_taken_from_them": 5, "ωB97M-V_charge_on_them_e": 0.56, "B3LYP-D4_bonds_to_the_centre_Å": {"H₂O": [2.102, 2.126, 2.15, 2.161, 2.169, 2.171]}, "ωB97M-V_chemical_potential_less_that_with_no_outer_waters_kJ_per_mol": -14.2}, {"hydrogen_bonds_given_to_the_outer_waters": 12, "hydrogen_bonds_taken_from_them": 5, "ωB97M-V_charge_on_them_e": 0.54, "B3LYP-D4_bonds_to_the_centre_Å": {"H₂O": [2.125, 2.137, 2.139, 2.141, 2.162, 2.184]}, "ωB97M-V_chemical_potential_less_that_with_no_outer_waters_kJ_per_mol": -15.3}, {"hydrogen_bonds_given_to_the_outer_waters": 11, "hydrogen_bonds_taken_from_them": 4, "ωB97M-V_charge_on_them_e": 0.56, "B3LYP-D4_bonds_to_the_centre_Å": {"H₂O": [2.119, 2.123, 2.126, 2.138, 2.162, 2.198]}, "ωB97M-V_chemical_potential_less_that_with_no_outer_waters_kJ_per_mol": -17.9}]}, {"species": "C₆H₅O⁻", "spin": "singlet", "ωB97M-V_most_negative_donor's_charge_e": -0.88, "ωB97M-V_levels_eV": {"highest filled": -7.288, "lowest empty": 1.332}, "ωB97M-V_dipole_D": 8.32, "ωB97M-V_SMD_solvation_energy_kJ_per_mol": -264.6, "CCSD_T1_diagnostic": 0.0149, "B3LYP-D4_zero_point_energy_kJ_per_mol": 240.1, "symmetry_number": 2, "searched": {"relaxations by the learned potential": 132, "constitutions ranked by DFT": 1, "forms that DFT began to relax": 1}, "its_clusters_with_outer_waters": [{"hydrogen_bonds_given_to_the_outer_waters": 0, "hydrogen_bonds_taken_from_them": 4, "ωB97M-V_charge_on_them_e": -0.35, "ωB97M-V_chemical_potential_less_that_with_no_outer_waters_kJ_per_mol": -30.9}, {"hydrogen_bonds_given_to_the_outer_waters": 0, "hydrogen_bonds_taken_from_them": 4, "ωB97M-V_charge_on_them_e": -0.33, "ωB97M-V_chemical_potential_less_that_with_no_outer_waters_kJ_per_mol": -22.3}, {"hydrogen_bonds_given_to_the_outer_waters": 0, "hydrogen_bonds_taken_from_them": 4, "ωB97M-V_charge_on_them_e": -0.34, "ωB97M-V_chemical_potential_less_that_with_no_outer_waters_kJ_per_mol": -21.6}]}, {"species": "[Zn(C₆H₅O)(H₂O)₅]⁺", "spin": "singlet", "coordination_number": 6, "shape": "octahedral", "opposite_each_other": ["H₂O and H₂O", "H₂O and H₂O", "H₂O and phenolic O of C₆H₅O"], "bonds_to_the_centre": [{"donor": "phenolic O of C₆H₅O", "B3LYP-D4_lengths_Å": [1.983], "ωB97M-V_bond_orders": [0.17]}, {"donor": "H₂O", "B3LYP-D4_lengths_Å": [2.15, 2.161, 2.171, 2.175, 2.176], "ωB97M-V_bond_orders": [0.1, 0.1, 0.1, 0.1, 0.1]}], "ωB97M-V_charges_e": {"Zn": 1.57, "C₆H₅O": -0.87, "H₂O, on average": 0.06}, "most_positive_proton": {"on": "O", "ωB97M-V_charge_e": 0.432, "B3LYP-D4_bond_length_Å": 0.971}, "ωB97M-V_levels_eV": {"highest filled": -8.077, "lowest empty": 0.399}, "ωB97M-V_dipole_D": 13.82, "ωB97M-V_SMD_solvation_energy_kJ_per_mol": -338.2, "CCSD_T1_diagnostic": 0.011, "B3LYP-D4_zero_point_energy_kJ_per_mol": 564.0, "symmetry_number": 4, "searched": {"relaxations by the learned potential": 176, "constitutions ranked by DFT": 8, "forms that DFT began to relax": 9}, "other_forms": [{"form": "[Zn(C₆H₅O)(H₂O)₄]⁺", "spin": "singlet", "shape": "trigonal bipyramidal", "donors": {"phenolic O of C₆H₅O": 1, "H₂O": 4}, "free_energy_above_it_with_no_outer_waters_kJ_per_mol": {"ωB97M-V": 2.9, "PBE0-D3(BJ)": -0.2, "r²SCAN-D4": 5.4, "LC-ωPBE-D3(BJ)": -3.6}}, {"form": "[Zn(C₆H₅O)(H₂O)₃]⁺", "spin": "singlet", "shape": "tetrahedral", "donors": {"phenolic O of C₆H₅O": 1, "H₂O": 3}, "free_energy_above_it_with_no_outer_waters_kJ_per_mol": {"ωB97M-V": 12.6, "PBE0-D3(BJ)": 5.9, "r²SCAN-D4": 18.7, "LC-ωPBE-D3(BJ)": -0.3}}], "B3LYP-D4_harmonic_wavenumbers_cm⁻¹": "10 42 48 49 69 69 84 93 96 106 116 120 128 136 140 144 163 193 212 233 275 280 321 381 386 404 431 431 442 453 461 516 533 545 551 570 574 581 627 717 791 840 849 914 995 999 1013 1038 1081 1147 1161 1296 1300 1350 1472 1505 1570 1579 1581 1581 1586 1610 1637 3162 3166 3177 3180 3193 3687 3748 3749 3752 3753 3804 3822 3825 3826 3829", "B3LYP-D4_atoms_Å": "Zn 0.000 0.000 0.000; O -0.691 0.395 1.816; C -0.302 -0.347 2.853; C 0.876 -0.035 3.576; C 1.288 -0.824 4.656; C 0.543 -1.942 5.050; C -0.628 -2.257 4.348; C -1.047 -1.477 3.268; H 1.455 0.845 3.280; H 2.202 -0.559 5.195; H 0.867 -2.557 5.893; H -1.225 -3.124 4.645; H -1.963 -1.727 2.725; O -1.828 0.704 -0.913; O 0.684 -0.291 -2.018; O 1.848 -0.945 0.655; O 0.998 1.919 -0.190; O -0.788 -2.021 -0.160; H -1.710 1.214 -1.730; H -2.347 1.276 -0.324; H 1.560 0.085 -2.201; H 0.756 -1.230 -2.254; H 2.644 -0.507 0.312; H 1.931 -0.902 1.625; H 0.705 2.464 -0.939; H 0.842 2.465 0.598; H -0.589 -2.543 0.635; H -1.758 -2.024 -0.222", "its_clusters_with_outer_waters": [{"hydrogen_bonds_given_to_the_outer_waters": 10, "hydrogen_bonds_taken_from_them": 6, "ωB97M-V_charge_on_them_e": 0.23, "B3LYP-D4_bonds_to_the_centre_Å": {"phenolic O of C₆H₅O": [2.062], "H₂O": [2.123, 2.129, 2.177, 2.187, 2.215]}, "ωB97M-V_chemical_potential_less_that_with_no_outer_waters_kJ_per_mol": -22.9}], "the_first_cluster's_B3LYP-D4_atoms_Å": "Zn 0.000 0.000 0.000; O -0.519 0.866 1.798; C -0.646 0.094 2.894; C 0.376 0.052 3.863; C 0.257 -0.771 4.985; C -0.880 -1.570 5.167; C -1.907 -1.520 4.214; C -1.798 -0.696 3.091; H 1.269 0.661 3.714; H 1.065 -0.795 5.721; H -0.969 -2.217 6.042; H -2.804 -2.132 4.345; H -2.593 -0.665 2.344; O -2.083 0.030 -0.634; O 0.460 -0.482 -2.083; O 2.068 -0.084 0.495; O 0.524 2.030 -0.714; O -0.225 -2.057 0.475; H -2.134 0.268 -1.591; H -2.515 0.774 -0.154; H 1.343 -0.095 -2.280; H 0.533 -1.456 -2.218; H 2.664 0.073 -0.257; H 2.491 -0.764 1.078; H -0.249 2.517 -1.092; H 0.789 2.540 0.086; H 0.158 -2.423 1.321; H -1.181 -2.324 0.455; O -2.609 2.237 0.903; H -3.333 2.341 1.537; H -1.856 1.788 1.387; O 3.937 0.040 4.099; H 4.867 0.008 4.368; H 3.831 0.907 3.628; O -1.784 3.209 -1.555; H -2.215 3.023 -0.689; H -1.815 4.170 -1.673; O -1.733 0.894 -3.212; H -1.694 1.793 -2.828; H -0.856 0.496 -3.025; O -2.264 -3.931 -2.321; H -1.289 -3.797 -2.255; H -2.391 -4.891 -2.273; O 0.874 -3.147 2.659; H 0.451 -2.804 3.464; H 1.753 -2.699 2.624; O 1.107 2.911 1.824; H 0.666 3.688 2.198; H 0.473 2.138 1.954; O -2.855 -2.552 0.030; H -2.742 -3.076 -0.797; H -2.812 -1.616 -0.263; O 3.616 2.408 2.776; H 4.183 2.431 1.990; H 2.702 2.582 2.437; O 2.715 1.076 -2.068; H 2.036 1.686 -1.701; H 3.136 1.545 -2.804; O 0.377 -3.214 -1.913; H 0.293 -2.966 -0.960; H 1.147 -3.800 -1.977; O 3.204 -1.785 2.268; H 3.977 -2.292 1.979; H 3.531 -1.156 2.969"}], "run_times": ["a search by a learned potential (OrbMol-v2, with a cheap continuum), with single points by B3LYP-D4 in C-PCM water in PySCF, 3 runs (3 to 22 atoms): 18 to 226 s each on 8 vCPUs (AMD EPYC, Intel Xeon).", "relaxation of the likeliest forms by B3LYP-D4 in C-PCM water, in PySCF, 3 runs (19 to 28 atoms): 230 to 1,047 s each on 8 vCPUs (AMD EPYC).", "a search by a learned potential (OrbMol-v2, with a cheap continuum), with single points and forces by B3LYP-D4 in C-PCM water in PySCF, 2 runs (19 to 28 atoms): 164 to 855 s each on 8 vCPUs (AMD EPYC).", "relaxation of the likeliest forms by B3LYP-D4 in C-PCM water, in PySCF, 2 runs (3 to 12 atoms): 17 to 44 s each on 4 vCPUs (AMD EPYC).", "vibrations by B3LYP-D4 in C-PCM water, in PySCF, 2 runs (3 to 12 atoms): 5 to 182 s each on 4 vCPUs (AMD EPYC).", "def2-TZVPD single points in PySCF, in four functionals in SMD water, and in ωB97M-V also in C-PCM and a vacuum, 8 runs (3 to 25 atoms): 11 to 854 s each on 4 vCPUs (AMD EPYC).", "vibrations by B3LYP-D4 in C-PCM water, in PySCF, 6 runs (16 to 28 atoms): 155 to 963 s each on 16 vCPUs (AMD EPYC).", "a search of outer waters by a learned potential (OrbMol-v2, with a cheap continuum), 7 runs (48 to 64 atoms): 774 to 1,727 s each on 32 vCPUs (AMD EPYC).", "relaxation with outer waters by B3LYP-D4 in C-PCM water, in PySCF, 6 runs (48 to 55 atoms): 527 to 756 s each on 16 vCPUs (AMD EPYC).", "vibrations with outer waters by B3LYP-D4 in C-PCM water, in PySCF, 12 runs (48 to 64 atoms): 1,772 to 5,028 s each on 32 vCPUs (AMD EPYC, Intel Xeon).", "def2-TZVPD single points in PySCF, in three functionals in SMD water, 6 runs (48 to 55 atoms): 652 to 1,275 s each on 16 vCPUs (AMD EPYC, Intel Xeon).", "def2-TZVPD single points in PySCF, in four functionals in SMD water, and in ωB97M-V also in C-PCM and a vacuum, 2 runs (28 atoms): 620 to 676 s each on 8 vCPUs (AMD EPYC).", "relaxation with outer waters by B3LYP-D4 in C-PCM water, in PySCF (64 atoms): 894 s on 32 vCPUs (AMD EPYC).", "def2-TZVPD single points in PySCF, in three functionals in SMD water (64 atoms): 1,341 s on 32 vCPUs (Intel Xeon)."]}